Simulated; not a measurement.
{"formula": "NiZn", "space_group": "P4/mmm", "property": "Bader charges", "method": {"name": "r²SCAN, with Bader's analysis of the density", "program": "our DFT code", "known_error": "In our tests on over 100 crystals, our DFT code's and VASP's mean charges of an element differed by 0.01 e in the median, and by about 0.3 e at most, in perchlorates, where our DFT code's match a calculation with all the electrons."}, "notes": ["A Bader charge is not an oxidation state: in a salt it's usually smaller, and in an alloy it also counts how the atoms share the space.", "Our own script averages the atoms' charges, and gives any maximum of the density on a bond between two like atoms of a non-metal or metalloid to those atoms.", "Electrons between the atoms, as in an electride, count as an atom's unless the density has a maximum there."], "caution": "The crystal's structure or ground state is in some doubt; see the notes after the results.", "values": {"mean_charges_e": {"Ni": -0.23, "Zn": 0.23}, "mean_basin_volumes_Å3": {"Ni": 12.0, "Zn": 11.1}}, "structure": {"cell": {"a": 2.691, "c": 3.192}, "sites": [["Ni", "1a", 0, 0, 0], ["Zn", "1d", 0.5, 0.5, 0.5]], "relaxed_in": "r²SCAN", "starting_structure": "a measured one from the Crystallography Open Database"}, "ground_state": {"method": "r²SCAN", "program": "our DFT code", "energy_above_hull_meV_per_atom": 0, "magnetic_order": "none"}, "notes_on_the_results": {"notes": ["The remaining notes are on the crystal's structure and ground state.", "Its volume ends 5% smaller than in the measured structure from which it began, which is beyond the usual error."]}, "run_times": {"this_property": ["Our DFT code, r²SCAN single point with Bader charges (2 atoms, 9,072 k-points): 11 s on 4 vCPUs (Intel Xeon)."]}}